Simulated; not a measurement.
{"formula": "Sr2SnS5", "space_group": "P2_12_12", "property": "electric field gradients and quadrupole couplings", "method": {"name": "r²SCAN", "program": "dft", "known_error": "In our tests on 74 crystals, 83 quadrupole couplings of various elements lay typically 10% from the measured ones, and within 25% four times in five, though small ones can be far off."}, "notes": ["The gradients are for atoms at rest. Vzz is the tensor's principal value of largest size. A coupling is the size of eQVzz/h, for the isotope's tabulated quadrupole moment Q (Stone, IAEA, INDC(NDS)-0833, 2021). A site's number counts its element's sites in the structure's order.", "Spin–orbit coupling is left out, which can move the gradients at and beside Sn. In our tests it moved some heavy elements' by next to nothing, and Bi's in Bi₂Se₃ by over half.", "The remaining notes are on the crystal's structure and ground state.", "The gap in r²SCAN is typically 20 to 30% too narrow, by our tests."], "caution": "Some of these results are doubtful; see the notes after them.", "values": {"sites": {"Sr1": {"Vzz_1e21_V_per_m2": -3.1, "asymmetry": 0.79, "isotope": "87Sr", "quadrupole_coupling_size_MHz": 22.9, "highest_NQR_line_MHz": 3.62}, "Sr2": {"Vzz_1e21_V_per_m2": 3.1, "asymmetry": 0.93, "isotope": "87Sr", "quadrupole_coupling_size_MHz": 22.9, "highest_NQR_line_MHz": 3.53}, "Sn": {"Vzz_1e21_V_per_m2": -15.7, "asymmetry": 0.35}, "S1": {"Vzz_1e21_V_per_m2": -26.0, "asymmetry": 0.58, "Vzz_axis": "at 90° to its shortest bond (to S)", "isotope": "33S", "quadrupole_coupling_size_MHz": 43.6, "highest_NQR_line_MHz": 23.0}, "S2": {"Vzz_1e21_V_per_m2": -11.2, "asymmetry": 0.57, "Vzz_axis": "at 89° to its shortest bond (to Sn)", "isotope": "33S", "quadrupole_coupling_size_MHz": 18.8, "highest_NQR_line_MHz": 9.9}, "S3": {"Vzz_1e21_V_per_m2": 25.9, "asymmetry": 0.09, "Vzz_axis": "towards a neighbouring S", "isotope": "33S", "quadrupole_coupling_size_MHz": 43.5, "highest_NQR_line_MHz": 21.8}, "S4": {"Vzz_1e21_V_per_m2": -11.1, "asymmetry": 0.77, "Vzz_axis": "at 89° to its shortest bond (to Sn)", "isotope": "33S", "quadrupole_coupling_size_MHz": 18.7, "highest_NQR_line_MHz": 10.2}, "S5": {"Vzz_1e21_V_per_m2": 14.0, "asymmetry": 0.15, "Vzz_axis": "towards a neighbouring Sn", "isotope": "33S", "quadrupole_coupling_size_MHz": 23.5, "highest_NQR_line_MHz": 11.8}, "S6": {"Vzz_1e21_V_per_m2": 13.9, "asymmetry": 0.13, "Vzz_axis": "towards a neighbouring Sn", "isotope": "33S", "quadrupole_coupling_size_MHz": 23.2, "highest_NQR_line_MHz": 11.7}}}, "structure": {"cell": {"a": 11.767, "b": 15.806, "c": 4.102}, "sites": [["Sr", "4c", 0.1228, 0.1785, 0.4896], ["Sr", "4c", 0.2479, 0.9291, 0.4761], ["Sn", "4c", 0.0631, 0.631, 0.9465], ["S", "2a", 0, 0, 0.2641], ["S", "2b", 0, 0.5, 0.6031], ["S", "4c", 0.0511, 0.8965, 0.9868], ["S", "4c", 0.1135, 0.7269, 0.494], ["S", "4c", 0.1346, 0.3219, 0.0161], ["S", "4c", 0.2498, 0.0689, 0.9694]], "relaxed_in": "r²SCAN", "starting_structure": "a calculated one from the Materials Project"}, "ground_state": {"method": "r²SCAN", "program": "dft", "energy_above_hull_meV_per_atom": 10, "magnetic_order": "none"}, "notes_on_the_results": {"notes": ["By Löwdin's projections, S1's p orbital along the axis of Vzz holds 1.78 electrons, and the two across it 1.16 each on average; S3's p orbital along the axis of Vzz holds 1.04 electrons, and the two across it 1.71 each on average; S5's p orbital along the axis of Vzz holds 1.34 electrons, and the two across it 1.69 each on average. These counts move charge from anions to cations, so they compare only between sites with like neighbours, and to about 0.03 electron. In our tests such counts followed large changes of a gradient, but not always those of about 10%.", "Where the asymmetry is near 1, Vzz's sign and axis say little.", "The remaining notes are on the crystal's structure and ground state.", "The crystal lies 10 meV per atom above another structure of this formula, one built by analogy with a form of Sr₂SnSe₅, in space group P2_12_12 too but with its atoms arranged differently."]}, "run_times": {"this_property": ["r²SCAN single point with electric field gradients (32 atoms, 60 k-points): 26 s on 16 vCPUs (AMD EPYC).", "r²SCAN single point (32 atoms, 60 k-points): 33 s on 16 vCPUs (AMD EPYC).", "Together these used 16 vCPU-minutes."]}}